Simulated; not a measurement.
{"fragment": "Mo((CH3)3CN)Cl", "formula": "MoC4H9NCl", "face": "Mo(110)", "about": "Part of a network of reactions for the thermal atomic layer deposition of Mo on itself. The slab was cut from the crystal at rev-vdW-DF2's lattice (a = 3.149 Å), and is 6.7 Å thick, with its lowest 50% of atoms held. In rev-vdW-DF2's tests of this slab with Cl, CO and an adatom, a finer k-mesh than the energies' moved an energy of adsorption by up to 0.03 eV (1.5%), a wider cell (where the site was the same) by 0.02 eV (0.8%), and more held layers by 0.02 eV (0.9%), where the percentages are of those energies' mean size. ", "method": "Plane-wave PAW DFT. rev-vdW-DF2 made the structures and vibrations, from starts that learned potentials proposed, and r²SCAN+rVV10, optB88-vdW and RPBE are single points on those structures. optB88-vdW is close kin to rev-vdW-DF2, so their agreement shows little, and RPBE has no dispersion, so it binds large fragments too weakly. A star marks what is adsorbed. Each fragment is alone in its cell on a clean face, where a film that grows is crowded and rough. Energies are electronic, with no zero-point energy unless they say so. The slab is Mo64, with its lowest 32 atoms held, in a cell of 1.12 nm² by 25 Å, with a dipole correction. Its k-mesh is 2×2 shifted for structures and 3×3 for energies, which are extrapolated from a Gaussian smearing of 0.2 eV. Each energy had a search for lower electronic states. rev-vdW-DF2's also tested for a magnet, and the other methods have spin only where it found one. Free molecules and solids were relaxed in rev-vdW-DF2 too, in cells and meshes of their own, and each method has one cutoff for them and the slab. Atoms count as bonded within 1.22 times the sum of their covalent radii plus 0.1 Å, and hollows of different stacking aren't told apart. Wavenumbers are with the slab held still, so by the reduced mass the stretch of a bond to one of its atoms is too low, by up to about half where that atom is much the lighter.", "search": "The learned potential PET-MAD relaxed 112 starts, which were made by docking it at random sites. It then tried 96 changes to the lowest. Another learned potential relaxed 144 more starts. DFT relaxed 5 of the proposed structures.", "known_errors": ["Against 9 binding energies of H, O and small molecules on Ru, Rh and Ir, derived from measurements, the mean absolute error was 0.33 eV (29% of the mean size) in rev-vdW-DF2, 0.49 (43%) in r²SCAN+rVV10, 0.33 (29%) in optB88-vdW and 0.29 (25%) in RPBE. In rev-vdW-DF2, all of them were too strong. RPBE's error is mostly that of NH₃ and two alkanes, which it binds too weakly or not at all. In rev-vdW-DF2, 7 differences between them of over 0.2 eV (0.61 on average) were 25% off, and 100% had the right sign. So rev-vdW-DF2 missed our pass mark (0.2 eV and 25%, with differences under 50% off and 85% right in sign). Trends between faces are barely tested. No measured case had a halogen, a precursor or a large ligand, or was on Mo or a compound.", "In all 26 whole reactions that were checked against tabulated enthalpies (of metal halides, carbonyls and RuO₄), all four methods put the way from the gaseous precursor to the film too far uphill, by a mean 1.6 to 1.9 eV a molecule (47% to 57% of the mean size). Their spread doesn't show this error, and how it's shared among the steps is unknown.", "A random 75 early fragments were searched again, about three times as hard and from another seed. In rev-vdW-DF2 that found a state over 0.1 eV lower (3% of a mean formation energy) in 6 of them, by at most 0.8 eV. The larger ones among them had had about 50 to 65 starts on PET-MAD, where later ones have 112."], "first_starts_that_became_something_else_on_PET-MAD": {"Mo((CH3)3CN)* + Cl*": 13}, "formation_energy_eV": {"reaction": "Mo(solid) + 4 CH4(g) + NH3(g) + HCl(g) → Mo((CH3)3CN)Cl* + 5.5 H2(g)", "rev-vdW-DF2": 0.03, "r²SCAN+rVV10": 0.11, "optB88-vdW": -0.15, "RPBE": 2.35, "range": "2.50 eV, 379% of their mean size (0.26 eV without RPBE)", "signs": "differ"}, "in_rev-vdW-DF2": {"bonded": "Mo to 4 Mo; N to 3 Mo; Cl to 1 Mo", "bonds_to_the_slab_Å": {"Mo1–Mo(s)": [2.42, 2.47, 2.74, 3.02], "N15–Mo(s)": [2.14, 2.23, 2.4], "Cl16–Mo(s)": [2.57]}, "own_bonds_Å": {"C2–C6": 1.53, "C6–C7": 1.53, "Mo1–C11": 2.66, "C6–C11": 1.54, "Mo1–N15": 2.14, "C6–N15": 1.52, "Mo1–Cl16": 2.41}, "bader_charge_e": -1.05, "bader_charges_e": {"Mo1": 0.54, "C2": 0.0, "C6": 0.31, "C7": -0.02, "C11": -0.06, "N15": -1.23, "Cl16": -0.61}, "work_function_eV": {"clean": 4.84, "with_it": 3.89}, "d_band_centre_of_the_bonded_atoms_when_clean_eV": -0.21, "largest_move_of_a_slab_atom_Å": 0.14, "wavenumbers_cm-1": "46 63 69 81 115 133 163 185 221 235 242 263 291 299 314 362 367 461 485 538 746 837 883 893 922 987 993 1129 1188 1203 1318 1330 1362 1404 1411 1422 1431 1441 1456 2805 2832 2898 2899 2947 2970 2988 2994 3003", "poses_and_their_eV_above_it_on_the_structures_mesh": [["Mo to 4 Mo; N to 3 Mo; Cl to 1 Mo", 0.0], ["Mo to 4 Mo; N to 2 Mo; Cl to 3 Mo", 0.1], ["Mo to 4 Mo; N to 2 Mo; Cl to 3 Mo", 0.11], ["Mo to 4 Mo; N to 3 Mo; Cl to 2 Mo", 0.12]], "structure_Å": "Mo1 0.00 0.00 1.87; C2 0.43 3.44 3.37; H3 0.35 3.77 4.42; H4 0.49 4.34 2.73; H5 1.37 2.87 3.24; C6 -0.78 2.57 2.99; C7 -2.07 3.38 3.09; H8 -2.20 3.79 4.10; H9 -2.95 2.76 2.85; H10 -2.05 4.25 2.40; C11 -0.88 1.38 3.96; H12 -1.67 0.68 3.65; H13 0.09 0.86 4.09; H14 -1.14 1.73 4.97; N15 -0.61 2.03 1.58; Cl16 1.65 -1.56 2.69; Mo(s) -2.03 1.38 0.12; Mo(s) -1.08 -1.24 0.02; Mo(s) 0.86 1.34 0.06; Mo(s) 1.69 -1.28 0.13; Mo(s) -0.18 3.84 0.06"}, "run_times": ["a search for a fragment's poses with the learned potential PET-MAD (80 atoms): 523 s on 16 vCPUs (AMD EPYC).", "relaxations with a learned potential, and not DFT (80 atoms): 23 s on one shared H100.", "rev-vdW-DF2 relaxation of a slab, 6 runs (64 to 80 atoms): 29 to 557 s each on 16 vCPUs (AMD EPYC).", "rev-vdW-DF2 single point on a slab, with a search for lower electronic states, 4 runs (64 to 80 atoms): 20 to 541 s each on 16 vCPUs (AMD EPYC).", "r²SCAN+rVV10 single point on a slab, with a search for lower electronic states, 2 runs (64 to 80 atoms): 166 to 242 s each on 16 vCPUs (AMD EPYC).", "optB88-vdW single point on a slab, with a search for lower electronic states, 2 runs (64 to 80 atoms): 41 to 66 s each on 16 vCPUs (AMD EPYC).", "RPBE single point on a slab, with a search for lower electronic states, 2 runs (64 to 80 atoms): 45 to 65 s each on 16 vCPUs (AMD EPYC).", "rev-vdW-DF2 force constants of an adsorbate by finite differences in the DFT code, 3 runs (80 atoms): 666 to 750 s each on 16 vCPUs (AMD EPYC, Intel Xeon)."]}